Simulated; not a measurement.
{"series": "Guests making the same hops into vacancies of amorphous Ir₄₅Ta₅₅, in which only the guest changes", "guest": "Li", "host": "amorphous Ir₄₅Ta₅₅", "what": "One Li atom on a site of Ir or Ta, hopping into a vacancy of that site's element beside it. A real glass needn't diffuse by vacancies, which can close up, above all when it's warm.", "method": "Plane-wave PAW DFT in our DFT code, in neutral cells at the host's own lattice, with a Gaussian smearing of 0.1 eV and no vibrational terms. r²SCAN relaxed the atoms to about 0.025 eV/Å, and ran climbing-image elastic bands to 0.06, at the one k-point (¼, ¼, ¼) and without the program's default test that a top has only one unstable direction. Its energies are single points with a search for lower electronic states, on a shifted 2×2×2 mesh, with a smooth cutoff centred on 570 eV, and are extrapolated to no smearing. PBEsol and RPBE have the same structures, scaled to the host's volume in that functional, with no relaxation or search of their own, so a very low barrier can come out negative. They start from r²SCAN's state, or for a foreign guest from V to Ni afresh, with a moment on it.", "search": "The learned potential PET-MAD-S 1.6 tried 24 random vacancies, each with up to three of its nearest like atoms. 20 stayed open at both ends of a hop with a barrier, and each took its easiest such hop. r²SCAN ran 12 of them for the host's own atom, and these are among those that it confirmed. So they aren't a fair sample of all its sites, and probably favour that atom over a guest. A guest starts from that atom's band. The potential also relaxed three bowed paths for it, and r²SCAN ran the lowest that went another way, if that was about as low. Other neighbours' hops, and the vacancy's way back round the guest, weren't tried.", "definitions": "The substitution energy is that of exchanging a host atom for the guest, with both elements as reservoirs. It and the binding count from any lower state to which the host relaxed once its atom was put back (host_settled_by_eV). A vacancy's formation energy is against its own element too. The binding is positive where the guest makes the vacancy cheaper to form. The barrier is the path's top over its start. The activation over the host's own atom is the guest's barrier, less that atom's on the same hop and less the binding. An element's reference is its crystal, relaxed in each functional: body-centred cubic Li; face-centred cubic Ir; body-centred cubic Ta. A rate is (kT/h) exp(−barrier/kT), with that prefactor assumed, for a guest that is already at the start. It ignores the hop back, and so is no rate of diffusion. Neighbours lie within 0.45 Å of the sum of the two covalent radii. Charges and volumes are Bader's, and are null where the program warned of unstable basins at or beside the guest, and for Be, whose charges proved erratic. Moments are Hirshfeld's, and in a host that is otherwise no magnet a small one on the cell alone may be an artefact. atoms_near lists those within 3.6 Å of the guest, by their x, y and z from it in Å. band is at the one k-point, and gives each image's distance of the guest from its start in Å, and its energy in eV. Of the other bands, an unfinished one was usually stopped as too high, so its top is no saddle, and one to no well ends under 0.05 eV below its top. band's_warnings are the program's own codes. estimated_change_at_a_relaxed_volume_eV comes from the pressures and the bulk modulus, and isn't included in any value.", "lab_check": "This missed its check. In 14 cases in glasses of metals alone, changes between guests in the main method's mean activation over the host's own atom were set against those in measured activation energies of diffusion (Hahn et al., 1987; Dörner and Mehrer, 1991; Sharma et al., 1994; Faupel et al., 2003). They were off by a mean of 0.28 eV, or 99% of their measured size, and 3 of the 6 over 0.3 eV had the right sign. No barrier, binding, substitution energy or vacancy's energy was checked by itself.", "known_errors": "Sites differ, and one guest's barriers in one host scatter by a median 60% of their mean. A missed path leaves a barrier too high. Twice as many bowed paths from another seed moved 48 barriers by a mean of 0.000 eV (0.0% of their mean size). Going from the one k-point to the mesh moved 1309 barriers of voids and vacancies by a mean of 0.05 eV (5% of their mean size), and a 3×3×3 mesh then moved 16 voids' barriers by a mean of 0.02 eV (1% of their mean size). VASP's r²SCAN, on the same structures, differed from 23 barriers by a mean of 0.005 eV (0.5% of their mean size). The test of a top's order left 13 voids' barriers unchanged, 12 of them in metallic glasses. Three more, in trial cells of nitrides, gave no comparison, as the repeat found a lower start. No larger cell was tried.", "the_host": {"cells": "3 periodic cells with no surface, chosen from four or five for a low energy and no strong Bragg peak, though so small a cell can be partly ordered or demixed. Learned potentials quenched them from the melt (NEP89, under 1 GPa, at about 40 and 100 K/ps; PET-MAD-S 1.6 at about 70 K/ps). The learned PET-MAD-S 1.6 annealed each briefly and kept whichever of 630 or more local disturbances, swaps of unlike atoms among them, lowered it, and r²SCAN relaxed it to about zero stress. Such a glass can still settle further, and a deposited film can be more porous, less pure or crystalline.", "atoms_in_a_cell": {"Ir": 45, "Ta": 55}, "in_r²SCAN_without_spin": {"density_g_cm3": 18.39, "one_cell's_rough_bulk_modulus_GPa": 260, "states_at_the_Fermi_level_per_eV_and_atom": 0.63, "mean_Bader_charges_e": {"Ir": -1.43, "Ta": 1.17}}}, "over_the_hops": {"on_Ir_sites": {"substitution_energy_eV": {"count": 2, "mean": {"r²SCAN": 1.27, "PBEsol": 1.24, "RPBE": 1.19}, "r²SCAN's_range": [1.17, 1.37], "r²SCAN's_standard_error": 0.1, "methods'_agreement_beyond_0.05_eV": {"on_each_member's_sign": {"agree": 2, "disagree": 0}, "on_each_pair's_order": {"agree": 1, "disagree": 0}}}, "binding_to_the_vacancy_eV": {"count": 2, "mean": {"r²SCAN": -0.25, "PBEsol": -0.24, "RPBE": -0.22}, "r²SCAN's_range": [-0.4, -0.11], "r²SCAN's_standard_error": 0.15, "methods'_agreement_beyond_0.05_eV": {"on_each_member's_sign": {"agree": 2, "disagree": 0}, "on_each_pair's_order": {"agree": 1, "disagree": 0}}}, "barrier_eV": {"count": 1, "mean": {"r²SCAN": 1.08, "PBEsol": 1.08, "RPBE": 0.99}, "methods'_agreement_beyond_0.05_eV": {"on_each_member's_sign": {"agree": 1, "disagree": 0}}}, "activation_over_the_host's_own_atom_eV": {"count": 1, "mean": {"r²SCAN": 0.17, "PBEsol": 0.07, "RPBE": 0.15}, "methods'_agreement_beyond_0.05_eV": {"on_each_member's_sign": {"agree": 1, "disagree": 0}}}}, "on_Ta_sites": {"substitution_energy_eV": {"count": 2, "mean": {"r²SCAN": 0.86, "PBEsol": 0.83, "RPBE": 0.81}, "r²SCAN's_range": [0.43, 1.29], "r²SCAN's_standard_error": 0.43, "methods'_agreement_beyond_0.05_eV": {"on_each_member's_sign": {"agree": 2, "disagree": 0}, "on_each_pair's_order": {"agree": 1, "disagree": 0}}}, "binding_to_the_vacancy_eV": null, "barrier_eV": null, "activation_over_the_host's_own_atom_eV": null}}, "hops": [{"hop": 1, "cell": 1, "between_sites_of": "Ta", "no_barrier": "From both sites the guest relaxed to within 1 Å of one place, so it makes no hop between them.", "no_binding": "The guest's places with and without the vacancy are 2.4 Å apart, so the difference between two sites would count as binding.", "doubts": ["At the start, the guest lies over 1 Å from its place in the hop of the host's own atom."], "substitution_energy_eV": {"r²SCAN": 0.43, "PBEsol": 0.42, "RPBE": 0.41}, "barrier_of_the_host's_own_atom_eV": {"r²SCAN": 0.3, "PBEsol": 0.21, "RPBE": 0.27}, "vacancy's_formation_energy_with_no_guest_eV": {"r²SCAN": 1.76, "PBEsol": 1.9, "RPBE": 1.63}, "in_r²SCAN": {"with_no_vacancy": {"distance_from_the_site_Å": 0.1, "neighbours": {"Ir": {"count": 5, "shortest_Å": 2.46, "mean_Å": 2.6}, "Ta": {"count": 6, "shortest_Å": 2.58, "mean_Å": 2.87}}, "charge_e": 0.82, "volume_Å³": 2.7, "moment_μB": 0.0}, "at_the_start": {"neighbours": {"Ir": {"count": 7, "shortest_Å": 2.59, "mean_Å": 2.89}, "Ta": {"count": 4, "shortest_Å": 2.81, "mean_Å": 3.11}}, "charge_e": 0.86, "volume_Å³": 3.4, "moment_μB": 0.0, "atoms_near": "Ir 1.70 1.95 0.19; Ir -0.02 2.19 -1.75; Ta -0.61 -2.70 -0.50; Ir -0.80 2.63 0.91; Ir -2.63 -1.20 0.33; Ir -1.12 -1.12 -2.47; Ir 1.74 -2.35 0.84; Ir -2.68 1.36 -0.64; Ta -2.18 0.60 2.27; Ta -0.90 -2.06 2.29; Ta 3.09 -0.06 0.89; Ta 1.01 0.26 -3.31; Ir 1.58 -2.23 -2.23; Ir 3.01 0.40 -1.85"}}}, {"hop": 2, "cell": 1, "between_sites_of": "Ta", "no_barrier": "The guest hardly rests at its start, as its path rises by under 0.05 eV, on the band or in the single points.", "no_binding": "The pair falls from its start with hardly any barrier, so that is no resting place.", "substitution_energy_eV": {"r²SCAN": 1.29, "PBEsol": 1.25, "RPBE": 1.21}, "barrier_of_the_host's_own_atom_eV": {"r²SCAN": 0.8, "PBEsol": 0.68, "RPBE": 0.75}, "vacancy's_formation_energy_with_no_guest_eV": {"r²SCAN": 2.48, "PBEsol": 2.58, "RPBE": 2.29}, "in_r²SCAN": {"with_no_vacancy": {"distance_from_the_site_Å": 0.1, "neighbours": {"Ir": {"count": 4, "shortest_Å": 2.56, "mean_Å": 2.7}, "Ta": {"count": 8, "shortest_Å": 2.64, "mean_Å": 2.84}}, "charge_e": 0.82, "volume_Å³": 2.8, "moment_μB": 0.0}, "at_the_start": {"neighbours": {"Ir": {"count": 4, "shortest_Å": 2.61, "mean_Å": 2.74}, "Ta": {"count": 6, "shortest_Å": 2.74, "mean_Å": 3.0}}, "charge_e": 0.85, "volume_Å³": 3.3, "moment_μB": 0.0, "atoms_near": "Ir 2.19 -0.41 -1.35; Ir -0.35 -0.81 2.52; Ta -1.68 1.86 -1.12; Ta 2.01 -1.40 1.28; Ir -0.37 -0.21 -2.75; Ir -1.11 1.94 1.86; Ta -2.70 0.07 1.14; Ta 0.74 3.00 0.56; Ta 2.85 1.36 0.42; Ta 1.13 2.15 -2.13; Ta 1.47 1.15 2.89; Ta -2.84 -0.98 -1.76"}}}, {"hop": 3, "cell": 2, "between_sites_of": "Ir", "barrier_eV": {"r²SCAN": 1.08, "PBEsol": 1.08, "RPBE": 0.99}, "end_over_start_eV": {"r²SCAN": 0.7, "PBEsol": 0.79, "RPBE": 0.65}, "substitution_energy_eV": {"r²SCAN": 1.17, "PBEsol": 1.13, "RPBE": 1.08}, "binding_to_the_vacancy_eV": {"r²SCAN": -0.4, "PBEsol": -0.43, "RPBE": -0.34}, "activation_over_the_host's_own_atom_eV": {"r²SCAN": 0.17, "PBEsol": 0.07, "RPBE": 0.15}, "barrier_of_the_host's_own_atom_eV": {"r²SCAN": 1.31, "PBEsol": 1.44, "RPBE": 1.19}, "vacancy's_formation_energy_with_no_guest_eV": {"r²SCAN": 3.1, "PBEsol": 3.02, "RPBE": 2.92}, "log10_of_the_hop's_rate_per_s": {"100 °C": {"r²SCAN": -1.7, "PBEsol": -1.7, "RPBE": -0.5, "spread": 1.2}, "400 °C": {"r²SCAN": 5.0, "PBEsol": 5.0, "RPBE": 5.7, "spread": 0.7}}, "in_r²SCAN": {"with_no_vacancy": {"distance_from_the_site_Å": 0.2, "neighbours": {"Ir": {"count": 6, "shortest_Å": 2.51, "mean_Å": 2.73}, "Ta": {"count": 6, "shortest_Å": 2.7, "mean_Å": 2.82}}, "charge_e": 0.83, "volume_Å³": 2.8, "moment_μB": 0.0}, "at_the_start": {"neighbours": {"Ir": {"count": 5, "shortest_Å": 2.48, "mean_Å": 2.68}, "Ta": {"count": 6, "shortest_Å": 2.65, "mean_Å": 2.82}}, "charge_e": 0.82, "volume_Å³": 2.8, "moment_μB": 0.0, "atoms_near": "Ir 1.26 2.11 0.36; Ir -1.68 -1.92 0.14; Ir 0.23 -1.85 1.87; Ta -2.59 0.46 -0.26; Ta 0.95 0.49 2.51; Ta 2.66 -0.80 0.33; Ir -1.16 1.93 1.73; Ta 1.11 1.44 -2.20; Ir -1.08 2.46 -0.99; Ta -1.08 -0.81 -2.60; Ta 0.84 -2.76 -0.66; Ta -1.95 -0.29 2.91"}, "at_the_top": {"neighbours": {"Ir": {"count": 1, "shortest_Å": 2.95, "mean_Å": 2.95}, "Ta": {"count": 6, "shortest_Å": 2.59, "mean_Å": 2.83}}, "charge_e": 0.83, "volume_Å³": 3.4, "moment_μB": 0.0, "atoms_near": "Ta 0.05 2.50 -0.66; Ta 1.67 -0.34 2.11; Ta -0.17 -2.52 0.98; Ta -2.39 -0.62 -1.25; Ir 2.04 1.33 -1.67; Ta 2.13 -1.37 -1.71; Ta -0.10 0.16 -3.11; Ir 0.17 2.47 1.94; Ir -2.71 -1.32 1.58; Ir -2.17 1.87 -1.93; Ta -0.27 -2.92 -1.96; Ta 2.71 2.10 0.84"}, "moving_most_across_the_top": "the guest", "at_the_end": {"neighbours": {"Ir": {"count": 1, "shortest_Å": 2.61, "mean_Å": 2.61}, "Ta": {"count": 10, "shortest_Å": 2.56, "mean_Å": 2.94}}, "charge_e": 0.81, "volume_Å³": 3.0, "moment_μB": 0.0}, "jump_Å": 2.81, "neighbours_left_behind": 7, "other_atoms_that_moved_over_1_Å": ["Ta 1.1"], "band": [[0.0, 0.0], [0.0, 0.12], [0.1, 0.12], [0.1, 0.16], [0.3, 0.33], [0.7, 0.57], [1.4, 0.96], [2.0, 1.09], [2.4, 1.02], [2.7, 0.87], [2.8, 0.8]], "moved_with_spin": false, "rise_in_the_cell's_pressure_from_start_to_top_GPa": 0.87, "estimated_change_at_a_relaxed_volume_eV": {"barrier": 0.04}}}, {"hop": 4, "cell": 3, "between_sites_of": "Ir", "no_barrier": "From both sites the guest relaxed to within 1 Å of one place, so it makes no hop between them.", "substitution_energy_eV": {"r²SCAN": 1.37, "PBEsol": 1.35, "RPBE": 1.3}, "binding_to_the_vacancy_eV": {"r²SCAN": -0.11, "PBEsol": -0.06, "RPBE": -0.09}, "barrier_of_the_host's_own_atom_eV": {"r²SCAN": 0.81, "PBEsol": 0.84, "RPBE": 0.77}, "vacancy's_formation_energy_with_no_guest_eV": {"r²SCAN": 2.31, "PBEsol": 2.32, "RPBE": 2.15}, "in_r²SCAN": {"with_no_vacancy": {"distance_from_the_site_Å": 0.3, "neighbours": {"Ir": {"count": 3, "shortest_Å": 2.52, "mean_Å": 2.56}, "Ta": {"count": 7, "shortest_Å": 2.74, "mean_Å": 2.92}}, "charge_e": 0.82, "volume_Å³": 2.9, "moment_μB": 0.0}, "at_the_start": {"neighbours": {"Ir": {"count": 3, "shortest_Å": 2.54, "mean_Å": 2.73}, "Ta": {"count": 6, "shortest_Å": 2.66, "mean_Å": 2.84}}, "charge_e": 0.83, "volume_Å³": 3.1, "moment_μB": 0.0, "atoms_near": "Ir -0.27 -0.48 2.48; Ir -1.10 -1.15 -2.03; Ta 1.75 1.07 1.68; Ta 0.36 1.01 -2.45; Ta -0.57 -2.63 0.50; Ta -2.17 1.49 -1.15; Ta -1.08 2.02 1.77; Ir 2.18 2.03 -0.73; Ta 3.13 -0.60 -0.31; Ta 0.03 3.42 -0.42; Ta -3.19 0.25 1.38; Ta 1.99 -2.16 1.94"}}}], "run_times": ["r²SCAN relaxations and elastic bands in our DFT code, for a hop into a vacancy, 3 runs (99 atoms): 33 to 50 s each on one H200.", "searches for lower electronic states, and single points in r²SCAN, PBEsol and RPBE, in our DFT code, 6 runs (99 to 100 atoms): 58 to 162 s each on one H200.", "a search for paths on the learned potential PET-MAD-S 1.6, 4 runs (99 atoms): 72 to 548 s each on 4 vCPUs (Intel Xeon).", "r²SCAN relaxations and elastic bands in our DFT code, for a hop into a vacancy, 5 runs (99 atoms): 19 to 118 s each on one H100.", "searches for lower electronic states, and single points in r²SCAN, PBEsol and RPBE, in our DFT code, 9 runs (99 to 100 atoms): 59 to 169 s each on one H100.", "r²SCAN relaxations in our DFT code, of a guest on the host's site, 4 runs (100 atoms): 357 to 461 s each on 8 vCPUs (AMD EPYC 9755).", "r²SCAN relaxation of an element's crystal in our DFT code, 3 runs (1 atoms): 9 to 21 s each on 8 vCPUs (AMD EPYC, AMD EPYC 9755).", "PBEsol relaxation of an element's crystal in our DFT code, 3 runs (1 atoms): 6 to 16 s each on 8 vCPUs (AMD EPYC, AMD EPYC 9755).", "RPBE relaxation of an element's crystal in our DFT code, 3 runs (1 atoms): 6 to 20 s each on 8 vCPUs (AMD EPYC, AMD EPYC 9755)."]}